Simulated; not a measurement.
{"formula": "CaY2ZrN4", "space_group": "P2/m", "property": "band gap", "method": {"name": "HSE06, without phonons or spin–orbit coupling, but for the values that name the coupling", "program": "dft", "known_error": "In our tests on 27 semiconductors to which it gave under 1 eV, HSE06 missed the measured gap by 0.2 eV on average."}, "notes": ["The change that spin–orbit coupling makes to the gap is from HSE06 made self-consistent with it."], "caution": "The crystal's structure or ground state is in some doubt; see the notes after the results.", "values": {"band_gap_eV": 0.44, "gap_type": "direct", "valence_top_at": "Γ", "conduction_bottom_at": "Γ", "least_direct_gap_eV": 0.44, "band_gap_with_spin_orbit_eV": 0.43, "least_direct_gap_with_spin_orbit_eV": 0.43}, "structure": {"cell": {"a": 5.851, "b": 3.401, "c": 5.904, "beta": 108.98}, "sites": [["Ca", "1a", 0, 0, 0], ["Y", "1e", 0.5, 0.5, 0], ["Y", "1g", 0.5, 0, 0.5], ["Zr", "1f", 0, 0.5, 0.5], ["N", "2m", 0.2393, 0, 0.734], ["N", "2n", 0.2465, 0.5, 0.2709]], "relaxed_in": "r²SCAN", "starting_structure": "a calculated one from the Alexandria database"}, "ground_state": {"method": "r²SCAN", "program": "dft", "energy_above_hull_meV_per_atom": 80, "band_gap_eV": 0.0, "magnetic_order": "none"}, "notes_on_the_results": {"notes": ["The remaining notes are on the crystal's structure and ground state.", "The ground state's bands, in r²SCAN, touch or overlap only slightly, and that functional can close a real gap."]}, "run_times": {"this_property": ["HSE06 single point with band energies, 2 runs (8 atoms, 128 k-points): 14 s (bands at 3 k-points) and 17 s (bands at 5 k-points) on 16 vCPUs (AMD EPYC).", "r²SCAN+SOC single point with band energies (8 atoms, 250 k-points, with a search for the band edges over many further k-points): 9 s on 16 vCPUs (AMD EPYC).", "HSE06+SOC single point with band energies, 2 runs (8 atoms, 128 k-points): 69 s (bands at 2 k-points) and 73 s (bands at 5 k-points) on 16 vCPUs (AMD EPYC).", "Together these used 49 vCPU-minutes."]}}